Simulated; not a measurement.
{"formula": "Bi6OsO12", "space_group": "R-3", "property": "magnetic ground state among collinear orders", "method": {"name": "r²SCAN", "program": "dft", "known_error": "On oxides and halides that come out as metals without a U in our tests, it told rightly whether a magnet has a net moment or is an antiferromagnet in 25 of 44, and gave moments to 32 of 38 that have no magnetic order. Its competing phases and elements may have used any of our builds. Put on one zero, their energies agreed within 0.13 meV per atom in nine of ten, but about one magnetic run in fifty ended in another state."}, "notes": ["The moments are spins alone, and a site's is that within a sphere whose radius is about 0.4 of its atom's shortest bond. That holds only a third to three quarters of a 4d or 5d ion's spin.", "A label such as O2 counts that element's sites, in the structure's order.", "The values with spin–orbit coupling rest on a further run, with no atom moved and the spins started along c. All the others leave it out.", "Without a U, r²SCAN can turn an insulating oxide or halide with moments into a metal.", "The magnetic orders were compared without spin–orbit coupling, which is strong on Os, and can change which is lowest.", "r²SCAN can give a metal moments that are too large, or that the real one lacks, and can choose the wrong order."], "caution": "Some of these results are doubtful; see the notes after them.", "values": {"magnetic_order": "antiferromagnetic", "kind_of_order_is_decided_in_this_method": true, "net_moment_μB_per_formula_unit": 0.0, "site_moments_μB": {"Os": [0.84, -0.84], "O2": [0.06, -0.06]}, "with_spin_orbit": {"sizes_of_spin_moments_μB": {"Os": 0.77}}, "without_it_on_the_same_k_points": {"sizes_of_spin_moments_μB": {"Os": 0.85}}, "list_of_orders": [{"order": "parallel spins", "energy_meV_per_magnetic_atom": 0}, {"order": "spins opposed in 1/6 of the Os–Os pairs at 6.75 Å", "energy_meV_per_magnetic_atom": 6.1}, {"order": "the ground state's order (spins opposed in 1/3 of the Os–Os pairs at 6.75 Å)", "energy_meV_per_magnetic_atom": 13.2}, {"order": "spins opposed in 2/3 of the Os–Os pairs at 6.75 Å", "energy_meV_per_magnetic_atom": 43}, {"order": "spins opposed in all of the Os–Os pairs at 6.75 Å", "energy_meV_per_magnetic_atom": 69}]}, "structure": {"cell": {"a": 10.372, "c": 9.328}, "sites": [["Bi", "18f", 0.0478, 0.2405, 0.6589], ["Os", "3a", 0, 0, 0], ["O", "18f", 0.0397, 0.2018, 0.3876], ["O", "18f", 0.0444, 0.1727, 0.8857]], "relaxed_in": "r²SCAN", "starting_structure": "a calculated one from the Alexandria database"}, "ground_state": {"method": "r²SCAN", "program": "dft", "energy_above_hull_meV_per_atom": 9}, "notes_on_the_results": {"notes": ["By their coarse meshes of k-points, the list's energies can be several meV off.", "Spins are opposed in 1/3 of the Os–Os pairs at 6.75 Å and in 2/3 at 8.63 Å. The spins form alternating (101) layers, 6.5 Å apart. With its spins parallel, the net moment is 2.00 μB per formula unit, which counts the spin outside the spheres too.", "This is the lowest state found from eight collinear starts. The list's distances and energies, per Os, are from rougher runs with fewer k-points, on the structure relaxed from parallel spins. With the two compared states relaxed and with the full k-points, this state lies 15.9 meV per Os below parallel spins. The list leaves out the state without moments, which lies at +302.", "In its magnetic order, a distortion strains the crystal by up to 1.5% and shifts atoms by up to 0.10 Å, which is averaged out in the structure that is given. Before that averaging, Os has 6 O (2 at 1.90, 2 at 1.94 and 2 at 1.95 Å).", "The ground state's Fermi level lies about 0.6 eV above a gap of about 0.5 eV, with 4 electrons between them for every 38 atoms."]}}